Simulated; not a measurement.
{"formula": "Nb3SI4Br3", "space_group": "P3m1", "property": "orbital make-up of the electronic states", "method": {"name": "r²SCAN+rVV10, with Löwdin's projections of the states", "program": "our DFT code", "known_error": "In our tests on 61 crystals, our DFT code and VASP agreed within 0.05 eV on a centre and 1 point on a share nine times in ten, but another choice of orbitals often changes a share by 10 to 60% of itself, and typically moves a centre by 0.1 eV, or by 0.3 for an early metal's d and 0.7 for a metal's p."}, "notes": ["Our DFT code projects the states on free atoms' orbitals, made orthogonal by Löwdin's method, and our own script averages over energy, so counts and shares are approximate.", "A shell's centre is the mean energy of the middle 80% of its filled states, over all its element's atoms, and its marks are the means around their 10% and 90% points. Its count includes its share of the bonds, so a formally empty shell has one too.", "Energies are from the valence-band top, and states are counted down to −17 eV. A shell may have gaps between its marks, so its centre is a mean and needn't be a level. Weight in a distant band can pull a mark far out, and the centre too.", "The shares of the highest filled and the lowest empty state are means over any states that are degenerate with them. Those within 0.3 eV can differ, since a flatter band nearby can outweigh that state.", "The rest of the states lies in shells that aren't named, such as most elements' outer s, or in no orbital, as between the atoms. Most metals' empty p shells aren't projected on, so their neighbours' counts and shares take in part of that weight.", "These states are calculated without spin–orbit coupling, which would split Br 4p and I 5p."], "caution": "The crystal's structure or ground state is in some doubt; see the notes after the results.", "structure": {"cell": {"a": 7.447, "c": 6.57}, "sites": [["Nb", "3d", 0.1294, 0.8706, 0], ["S", "1a", 0, 0, 0.263], ["I", "1b", "1/3", "2/3", 0.7716], ["I", "3d", 0.5028, 0.4972, 0.2402], ["Br", "3d", 0.8351, 0.1649, 0.7446]], "relaxed_in": "r²SCAN+rVV10", "starting_structure": "a calculated one, made by putting other elements into a structure from the Materials Project or the Crystallography Open Database and relaxing it with the learned potential PET-OMat"}, "values": {"filled_shells": {"Nb 4d": {"electrons_per_atom": 4.1, "centre_eV": -2.33, "lower_mark_eV": null, "upper_mark_eV": -0.1}, "S 3p": {"electrons_per_atom": 4.3, "centre_eV": -3.17, "lower_mark_eV": -4.6, "upper_mark_eV": -1.2}, "I 5p": {"electrons_per_atom": 5.2, "centre_eV": -2.48, "lower_mark_eV": -4.4, "upper_mark_eV": -0.7}, "Br 4p": {"electrons_per_atom": 5.2, "centre_eV": -3.98, "lower_mark_eV": -5.2, "upper_mark_eV": -2.2}}, "shares_within_0.3_eV_of_the_valence_band_top_percent": {"Nb 4d": 76, "I 5p": 16, "S 3p": 4, "Br 4p": 2, "the rest": 3}, "shares_within_0.3_eV_of_the_conduction_band_bottom_percent": {"Nb 4d": 70, "Br 4p": 18, "I 5p": 7, "S 3p": 2, "the rest": 4}, "shares_of_the_highest_filled_state_percent": {"Nb 4d": 75, "I 5p": 15, "S 3p": 3, "Br 4p": 2, "the rest": 3}, "shares_of_the_lowest_empty_state_percent": {"Nb 4d": 72, "Br 4p": 15, "I 5p": 7, "S 3p": 1, "the rest": 5}}, "ground_state": {"method": "r²SCAN+rVV10", "program": "our DFT code", "energy_above_hull_meV_per_atom": 0, "magnetic_order": "none"}, "notes_on_the_results": {"notes": ["Part of Nb 4d lies far down, among the s bands, which pull its lower mark down to −7.1 eV, so that isn't given as a value.", "The remaining notes are on the crystal's structure and ground state.", "At its size, the gap in r²SCAN+rVV10 is typically 20 to 40% too narrow, by our tests, and can be under half the real one."]}, "run_times": {"this_property": ["Our DFT code, r²SCAN+rVV10 single point with density of states (11 atoms, 5×5×5 k-mesh, 9×9×9 k-mesh for the density of states): 77 s on 16 vCPUs (Intel Xeon)."]}}